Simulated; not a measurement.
{"step": "Al(CH3)Cl* → Al(CH3)* + Cl*", "face": "Rh(100)", "about": "Part of a network of reactions for the thermal atomic layer deposition of Rh on itself. The slab was cut from the crystal at rev-vdW-DF2's lattice (a = 3.811 Å), and is 7.6 Å thick, with its lowest 60% of atoms held. In rev-vdW-DF2 its surface energy is 14% above that of the lowest face that was tried, (111). In rev-vdW-DF2's tests of this slab with Cl, CO and an adatom, a finer k-mesh than the energies' moved an energy of adsorption by up to 0.01 eV (0.6%), a wider cell (where the site was the same) by 0.007 eV (0.4%), and more held layers by 0.02 eV (1.1%), where the percentages are of those energies' mean size.", "method": "Plane-wave PAW DFT in our DFT code. rev-vdW-DF2 made the structures and vibrations, from starts that learned potentials proposed, and r²SCAN+rVV10, optB88-vdW and RPBE are single points on those structures. optB88-vdW is close kin to rev-vdW-DF2, so their agreement shows little, and RPBE has no dispersion, so it binds large fragments too weakly. A star marks what is adsorbed. Each fragment is alone in its cell on a clean face, where a film that grows is crowded and rough. Energies are electronic, with no zero-point energy unless they say so. The slab is Rh80, with its lowest 48 atoms held, in a cell of 1.16 nm² by 25 Å, with a dipole correction. Its k-mesh is 2×2 shifted for structures and 3×3 for energies, which are extrapolated from a Gaussian smearing of 0.2 eV. Each energy had a search for lower electronic states. rev-vdW-DF2's also tested for a magnet, and the other methods have spin only where it found one. Wavenumbers are with the slab held still, so by the reduced mass the stretch of a bond to one of its atoms is too low, by up to about half where that atom is much the lighter. Reactants and products are each at their lowest found, and apart, from runs that aren't among those timed here. Atoms count as bonded within 1.22 times the sum of their covalent radii plus 0.1 Å, and hollows of different stacking aren't told apart.", "search": "The learned potential PET-MAD began 18 scans and 40 guesses with the bonds half made, and refined the lowest, which it also tried at 24 other places. Another learned potential climbed from 32 copies of the lowest tops. DFT tried 1 of the lowest paths, and a lower one may exist. Moves between sites and conformers are taken to be faster than the step. One calculator jumped between all these structures, which is the likely cause of any warning on its trajectory's energy.", "known_errors": ["Against 15 barriers of small molecules on Ru, Rh, Ir and NiAl, derived from measurements (three are those of functionals that match molecular beams, one of them RPBE), the mean absolute error was 0.41 eV (46% of the mean size) in rev-vdW-DF2, 0.50 (55%) in r²SCAN+rVV10, 0.35 (39%) in optB88-vdW and 0.16 (18%) in RPBE. On average rev-vdW-DF2 put the 7 from the gas 0.56 eV (77%) too low, the 5 splittings on the surface 0.29 eV (31%) too low and the 3 recombinations 0.28 eV (22%) too high. In rev-vdW-DF2, 29 differences between them of over 0.2 eV (0.87 on average) were 58% off, and 86% had the right sign. So rev-vdW-DF2 missed our pass mark (0.2 eV and 25%, with differences under 50% off and 85% right in sign). RPBE met it. Trends between faces are barely tested. No measured case had a halogen, a precursor or a large ligand, or was on Mo or a silicide.", "In all 26 whole reactions that were checked against tabulated enthalpies (of metal halides, carbonyls and RuO₄), all four methods put the way from the gaseous precursor to the film too far uphill, by a mean 1.6 to 1.9 eV a molecule (47% to 57% of the mean size). Their spread doesn't show this error, and how it's shared among the steps is unknown.", "A random 162 steps were searched again on PET-MAD alone, about three times as hard and from another seed. In rev-vdW-DF2 its top was over 0.1 eV lower (about 14% of a typical barrier) in 24, and that much higher in 11. Only 10 of the lower ones were converged saddles that lead to the products, and those were at most 0.5 eV lower.", "As a test of the program alone, VASP made r²SCAN+rVV10 single points on the same structures for 1099 steps of smaller fragments without spin. Its barriers differed from our DFT code's by a mean 0.004 eV (0.6% of their mean size), and by at most 0.03."], "outcome": "On the lowest proposed path DFT couldn't converge this step's saddle, so the barrier is only an estimate, which may be too high or too low. The top is no stationary point: DFT relaxed it with its reacting coordinates held where PET-MAD's path was highest, and with springs on any other bond within the adsorbate that was about to part. ", "reaction_energy_eV": {"rev-vdW-DF2": -0.58, "r²SCAN+rVV10": -0.68, "optB88-vdW": -0.52, "RPBE": -0.48, "range": "0.20 eV, 35% of their mean size (0.16 eV without RPBE)", "signs": "agree"}, "in_rev-vdW-DF2": {"apart": {"Al(CH3)Cl*": "Al to 4 Rh; Cl to 2 Rh", "Al(CH3)*": "Al to 4 Rh", "Cl*": "Cl to 4 Rh"}, "at_the_top": {"bonds_to_the_slab_Å": {"Al1–Rh(s)": [2.53, 2.53, 2.54, 2.56], "Cl6–Rh(s)": [2.47]}, "own_bonds_Å": {"Al1–C2": 2.02, "C2–H3": 1.12, "C2–H4": 1.1, "C2–H5": 1.1, "Al1–Cl6": 2.31}, "bader_charge_e": 0.76, "bader_charges_e": {"Al1": 1.98, "C2": -0.67, "H3": 0.02, "H4": 0.04, "H5": 0.03, "Cl6": -0.65}, "work_function_eV": {"clean": 5.37, "with_it": 5.06}, "d_band_centre_of_the_bonded_atoms_when_clean_eV": -1.7, "largest_move_of_a_slab_atom_Å": 0.15, "wavenumbers_cm-1": "72i 52 83 131 159 173 193 239 331 488 566 633 1146 1334 1363 2773 2954 3032", "structure_Å": "Al1 0.00 0.00 1.68; C2 1.54 0.83 2.70; H3 2.29 1.50 2.22; H4 1.06 1.43 3.48; H5 2.12 0.00 3.13; Cl6 -1.84 1.12 2.51; Rh(s) -1.33 -1.36 0.02; Rh(s) -1.39 1.41 0.10; Rh(s) 1.37 -1.37 0.01; Rh(s) 1.43 1.40 0.13"}}, "run_times": ["a search for a fragment's poses with the learned potential PET-MAD (86 atoms): 824 s on 16 vCPUs (Intel Xeon).", "a search for a step's saddles with the learned potential PET-MAD (86 atoms): 1,281 s on 16 vCPUs (Intel Xeon).", "rev-vdW-DF2 search for a saddle and its ends in our DFT code, with the learned potential PET-MAD choosing the steps, 2 runs (86 atoms): 472 to 6,508 s each on 16 vCPUs (AMD EPYC, Intel Xeon).", "rev-vdW-DF2 relaxation of a slab in our DFT code (80 atoms): 67 s on 16 vCPUs (Intel Xeon).", "rev-vdW-DF2 single point on a slab in our DFT code, with a search for lower electronic states, 3 runs (80 to 86 atoms): 36 to 939 s each on 16 vCPUs (AMD EPYC, Intel Xeon).", "r²SCAN+rVV10 single point on a slab in our DFT code, with a search for lower electronic states, 2 runs (80 to 86 atoms): 157 to 231 s each on 16 vCPUs (AMD EPYC).", "optB88-vdW single point on a slab in our DFT code, with a search for lower electronic states, 2 runs (80 to 86 atoms): 129 to 146 s each on 16 vCPUs (Intel Xeon).", "RPBE single point on a slab in our DFT code, with a search for lower electronic states, 2 runs (80 to 86 atoms): 68 to 153 s each on 16 vCPUs (AMD EPYC, Intel Xeon).", "searches for saddles and their ends with a learned potential, and not DFT (86 atoms): 28 s on one shared H100.", "rev-vdW-DF2 force constants of an adsorbate by finite differences in our DFT code (86 atoms): 982 s on 16 vCPUs (AMD EPYC)."]}